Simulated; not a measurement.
{"formula": "K3BN2", "space_group": "R-3c", "property": "effective masses", "method": {"name": "r²SCAN without spin–orbit coupling or phonons, as the bare bands' conductivity masses, averaged over each edge's carriers at 300 K", "program": "The DFT code and BoltzTraP2 26.3.1", "known_error": "We have no test on bands as narrow as its holes', whose masses depend strongly on the functional, and whose real carriers often hop as small polarons, while in our tests the electrons' masses of 12 semiconductors were 8% off HSE06's."}, "notes": ["A carrier's mass is the harmonic mean over directions.", "The distance to the next band is the least at one k-point, among the states within 0.1 eV of the edge.", "Coordinates of k are in the reciprocal axes of the conventional cell.", "The remaining notes are on the crystal's structure and ground state.", "The gap in r²SCAN is typically 20 to 30% too narrow, by our tests."], "values": {"electron_mass_mₑ": 0.48, "electron_masses_by_direction_mₑ": {"in the ab plane": 0.46, "along c": 0.52}, "electron_density_of_states_mass_mₑ": 0.47, "effective_density_of_conduction_states_at_300_K_per_cm3": 8.2e+18, "conduction_bottom_at": "Γ", "distance_to_the_next_conduction_band_eV": 1.86, "hole_mass_mₑ": 8.4, "hole_masses_by_direction_mₑ": {"in the ab plane": 12, "along c": 5.4}, "hole_density_of_states_mass_mₑ": 16, "effective_density_of_valence_states_at_300_K_per_cm3": 1.6e+21, "valence_top_at": "zone-boundary point k = (0, 0.5, 1)", "distance_to_the_next_valence_band_eV": 0.0}, "structure": {"cell": {"a": 7.702, "c": 13.379}, "sites": [["K", "18e", 0.2676, 0, 0.25], ["B", "6b", 0, 0, 0], ["N", "12c", 0, 0, 0.101]], "relaxed_in": "r²SCAN", "starting_structure": "a calculated one from the Alexandria database"}, "ground_state": {"method": "r²SCAN", "program": "dft", "energy_above_hull_meV_per_atom": 0, "magnetic_order": "none"}, "run_times": {"this_property": ["r²SCAN single point with band energies (12 atoms, 50 k-points, bands at 31 k-points): 10 s on 4 vCPUs (Intel Xeon).", "r²SCAN single point with band energies, 4 runs (12 atoms, 50 k-points): from 6 s (bands at 108 k-points) to 17 s (bands at 320 k-points) on 16 vCPUs (Intel Xeon), summing to 46 s.", "BoltzTraP2, band interpolation and Boltzmann transport (12 atoms, 5 bands, 282 irreducible k-points): 5 s on 4 vCPUs (AMD EPYC).", "Together these used 13 vCPU-minutes."]}}